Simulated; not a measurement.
{"formula": "TaSe2", "space_group": "R-3m", "property": "lattice thermal conductivity", "of": {"temperature_K": 600}, "method": {"name": "the phonons' Boltzmann equation by relaxation times, with three-phonon and isotope scattering but none by electrons, and wave-like tunnelling between branches, on forces from r²SCAN+rVV10", "program": "The DFT code and phono3py 4.13, with our own scripts for the force constants", "known_error": "In our tests near 300 K, some in PBEsol, crystals that were too anharmonic for this method or had imaginary modes came out at 0.3 to 4 times the measured value."}, "notes": ["The supercells' electrons are smeared by 0.2 eV, which weakens any anomaly that comes from the Fermi surface.", "Wavevectors q are in the reciprocal axes of the conventional cell.", "The values leave out spin–orbit coupling."], "caution": "Some of these results are doubtful; see the notes after them.", "structure": {"cell": {"a": 3.481, "c": 19.314}, "sites": [["Ta", "3a", 0, 0, 0], ["Se", "6c", 0, 0, 0.2486]], "relaxed_in": "r²SCAN+rVV10", "starting_structure": "a calculated one from the Materials Project"}, "values": {"conductivity_W_per_m_K": null}, "ground_state": {"method": "r²SCAN+rVV10", "program": "dft", "energy_above_hull_meV_per_atom": 33, "magnetic_order": "none"}, "notes_on_the_results": {"notes": ["The conductivity isn't settled, since the fitted force constants give imaginary phonons, among them one of 52i cm⁻¹ at q = (1/4, 0, 1) (in the Brillouin zone of R-3m), moving the atoms mostly perpendicular to c, with 82% of its kinetic energy on Ta and 18% on Se. That may be the fit's error or a real instability.", "With the imaginary modes simply left out, phono3py gives 0.62 W/(m K) at 600 K, as a mean over directions, with principal values from 0.26 to 0.80. That is by relaxation times and tunnelling, and without four-phonon scattering. It may be far off, and counts as no value. In our test in DFT, five real crystals with modes of up to 110i cm⁻¹ came out at 0.3 to 1.9 times their measured conductivities.", "In r²SCAN+rVV10 the crystal has no gap, or one of under 0.1 eV. Heat that electrons carry, which is most of a good metal's, is left out, and so is their scattering of phonons. In our test, InAs, InSb and black phosphorus, whose calculated gaps are under 0.1 eV, came within 13% of their measured conductivities. Cu, TiC and θ-TaN came within 15% of the lattice's part in published calculations that have that scattering, but W was 4 times as high. Al was about 2 to 3.5 times as high as published even without it. TiN, HfN, TaC and NbC, which were checked for their high values, were 4 to 9 times as high as published lattice parts.", "A separate calculation of its harmonic spectrum, by frozen waves, found no imaginary mode at its own wavevectors.", "The remaining notes are on the crystal's structure and ground state.", "The crystal lies 33 meV per atom above another structure of this formula, a measured one (COD 2310532) in space group P6_3/mmc."]}, "run_times": {"this_property": ["Drawing of randomly displaced supercells: 1 s on 4 vCPUs (Intel Xeon).", "r²SCAN+rVV10 single point, 100 runs: from 11 s (18 atoms, 42 k-points) to 79 s (30 atoms, 90 k-points) on 16 vCPUs (AMD EPYC), summing to 40 min.", "phono3py, harmonic phonons, after a fit of force constants to given forces (3 atoms, 4,761 q-points): 5 s on 16 vCPUs (AMD EPYC).", "phono3py, phonon Boltzmann transport by relaxation times with three-phonon scattering, after a fit of force constants to given forces (3 atoms, 4,761 q-points): 2.1 min on 16 vCPUs (AMD EPYC).", "Together these used 11 vCPU-hours."]}}